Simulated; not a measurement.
{"formula": "ScMo2Fe9", "space_group": "R-3m", "property": "Bader charges", "method": {"name": "r²SCAN, with Bader's analysis of the density", "program": "our DFT code", "known_error": "In our tests on over 100 crystals, our DFT code's and VASP's mean charges of an element differed by 0.01 e in the median, and by about 0.3 e at most, in perchlorates, where our DFT code's match a calculation with all the electrons."}, "notes": ["Sites are numbered by element in the order of the structure's list, and are given only where an element's atoms differ by 0.05 e or more.", "A Bader charge is not an oxidation state: in a salt it's usually smaller, and in an alloy it also counts how the atoms share the space.", "Our own script averages the atoms' charges, and gives any maximum of the density on a bond between two like atoms of a non-metal or metalloid to those atoms.", "Electrons between the atoms, as in an electride, count as an atom's unless the density has a maximum there.", "The remaining notes are on the crystal's structure and ground state.", "r²SCAN puts the magnetic metals Cr, Fe and Co too low in energy beside many of their compounds, so one that has been made can seem unstable, most of all where that element is among its competing phases.", "r²SCAN can give a metal moments that are too large, or that the real one lacks, and can choose the wrong order."], "structure": {"cell": {"a": 4.827, "c": 23.631}, "sites": [["Sc", "3a", 0, 0, 0], ["Mo", "6c", 0, 0, 0.1478], ["Fe", "3b", 0, 0, 0.5], ["Fe", "6c", 0, 0, 0.3332], ["Fe", "18h", 0.1655, 0.8345, 0.2481]], "relaxed_in": "r²SCAN", "starting_structure": "a calculated one from the Alexandria database"}, "values": {"mean_charges_e": {"Sc": 1.61, "Mo": 0.31, "Fe": -0.25}, "charges_of_unlike_sites_e": {"Fe1": -0.2, "Fe2": -0.34, "Fe3": -0.23}, "mean_basin_volumes_Å3": {"Sc": 10.7, "Mo": 16.3, "Fe": 12.8}}, "ground_state": {"method": "r²SCAN", "program": "our DFT code", "energy_above_hull_meV_per_atom": 127, "magnetic_order": "ferromagnetic"}, "run_times": {"this_property": ["Our DFT code, r²SCAN single point with Bader charges (12 atoms, 500 k-points, spin-polarised): 38 s on 16 vCPUs (Intel Xeon)."]}}